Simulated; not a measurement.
{"material": "amorphous SiO₂/largely crystalline HfO₂ with an oxide layer of 75% Ta and 25% Nb", "family": "dipole layers between amorphous silica and largely crystalline hafnia", "design": {"dopant": "Ta", "codopant": "Nb", "share": 25}, "added_cations_1e14_per_cm2": {"Nb": 1.81, "Ta": 5.44}, "method": "Learned potentials made this structure. NEP89 quenched the two films, and PET-MAD relaxed them, and then, with every mass set to 25 u, melted the middle of the stack at 5000 K, held it at 3200 K for 4.5 ps, cooled it to 1400 K in 9 ps and then to 100 K, and relaxed it. r²SCAN at 500 eV (PAW, Γ point, dipole correction) then relaxed it for up to 12 steps, towards 0.12 eV/Å. Atoms tagged 0 stayed where the potentials put them, and those tagged 2 moved as one body. The undoped stacks' and crystalline oxides' values were calculated beforehand in the DFT code, with the same PAW files. A threshold shift is the vacuum step of a blank, which is the same stack with a layer of HfO₂, less this stack's.", "check_against_measurements": "This method missed its check: for six elements, differences between mean shifts were 0.32 V off, where 0.25 was allowed and predicting no change gives 0.44. That supports a large change's direction, and not its size. The other quantities are unchecked. No measured shift was compared for Nb.", "limits": "There is no silicon channel, gate metal or fixed charge, and the layer was put at the interface by hand. The potentials have no explicit long-range electrostatics. PET-MAD's energies favour large dipoles more than r²SCAN's do, so it probably exaggerates differences between layers. The slab's free faces can set its gap. The melt's height is fixed by an assumed volume for each oxide, which the added thickness mostly repeats.", "note": "This is one small glass. Its step scatters from glass to glass by 0.6 to 1.2 V, depending on the layer, so only the mean of many is a prediction. A state's shares are as the DFT code divides it among the atoms, and another division would give other shares.", "zero_of_the_shifts": "The blank only adds HfO₂ to HfO₂, which should shift nothing, yet its vacuum step lies 0.26 ± 0.05 V from that of the stack with no layer, for an unknown cause. So the zero of these shifts is unsure by about that much, and those from the blank were mostly more negative than the measured ones. This layer's mean shift is negative from the blank and positive from the stack with no layer, so the calculation doesn't show which way it moves a threshold.", "threshold_shift_of_all_cells_V": {"mean": -0.196, "standard_error": 0.076, "cells": 127, "mean_from_the_stack_with_no_layer": 0.067}, "r2SCAN": {"vacuum_step_hafnia_less_silica_eV": -0.613, "slab_gap_eV": 2.944, "highest_filled_state_shares": {"O": 0.94, "Si": 0.0, "Hf": 0.06, "Ta": 0.0, "Nb": 0.0}, "lowest_empty_state_shares": {"O": 0.3, "Si": 0.0, "Hf": 0.04, "Ta": 0.07, "Nb": 0.59}, "threshold_shift_V": 0.159, "largest_force_left_eV_per_angstrom": 0.082, "dopants": {"Nb": {"effective_coordination_number": 6.27, "oxygen_bond_angstrom": 2.015, "share_of_its_oxygens_on_Si": 0.09, "share_of_its_oxygens_on_Hf": 0.55}, "Ta": {"effective_coordination_number": 5.25, "oxygen_bond_angstrom": 1.951, "share_of_its_oxygens_on_Si": 0.15, "share_of_its_oxygens_on_Hf": 0.59}}, "Si_O_Si_bridges": 45, "oxygens_on_one_Si": 6, "O_O_bonds": 0}, "structure_from_the_learned_potentials": {"cell_angstrom": [10.5, 10.5, 30.0], "elements": "O O Si Si Si O O O Si O O Si O O Si O Si O Si Si O O O O O Si O Si O O O O Si O Si Si O O Si O O O O Si O O O O O O Si O O Si O O O O O O Si O Si O Si Si O O O Si Si O O O O O O O Hf O O Hf O Hf O Hf Hf O Hf O Hf Hf O O Hf O O O Hf O O O O O O Hf O O Hf O O Hf O O Hf O Hf O Hf O Hf Hf Hf O Hf O Hf O O O Hf O O O O O O O O O Hf O O Hf O O O O O Ta Nb O O O Nb O O O O O O O O O O O O Ta Ta Ta Ta Ta", "tags": "1110001110011001101110100001111000000010001001111010111100111110101110002211112111212211122112112221222112211121111121111221221112121211221111121111111111111111111111111111", "positions_angstrom": [[5.06, 8.99, 10.538], [9.806, 0.825, 10.399], [0.638, 6.298, 10.985], [5.177, 0.056, 6.855], [10.236, 8.836, 7.24], [8.065, 0.122, 8.554], [3.223, 3.304, 12.22], [1.799, 10.144, 10.347], [6.819, 0.975, 12.208], [1.141, 4.42, 7.634], [4.697, 5.555, 5.674], [1.675, 3.244, 11.602], [8.437, 1.141, 12.495], [2.021, 5.082, 5.269], [1.091, 3.98, 6.068], [1.271, 7.688, 11.615], [5.557, 10.058, 14.576], [6.965, 6.523, 6.817], [9.117, 10.073, 9.64], [4.785, 4.97, 9.428], [1.085, 6.31, 9.421], [5.476, 10.496, 8.418], [8.029, 6.894, 9.168], [4.266, 1.364, 6.456], [8.49, 2.088, 6.825], [3.159, 6.142, 5.8], [2.283, 10.496, 5.484], [5.245, 10.487, 9.978], [1.132, 4.815, 11.55], [1.8, 2.41, 10.201], [5.024, 6.526, 9.75], [9.384, 10.019, 6.445], [2.674, 8.983, 5.998], [4.204, 9.258, 6.575], [2.622, 1.268, 6.468], [8.585, 3.684, 6.481], [8.774, 4.814, 7.662], [2.877, 6.382, 7.387], [2.408, 1.002, 9.654], [6.706, 0.15, 6.248], [2.934, 7.616, 5.116], [1.292, 8.655, 6.829], [0.328, 10.131, 12.507], [8.154, 0.487, 6.976], [1.854, 2.555, 5.889], [8.554, 8.994, 10.722], [3.191, 4.686, 9.309], [6.191, 10.271, 13.094], [5.277, 4.01, 10.634], [9.471, 7.399, 7.048], [4.867, 3.504, 12.122], [7.084, 4.106, 5.89], [6.886, 7.2, 11.484], [10.015, 1.017, 12.005], [6.569, 0.618, 10.663], [4.876, 8.563, 14.652], [10.009, 3.853, 5.635], [5.543, 4.683, 8.038], [4.405, 0.581, 14.998], [9.536, 6.491, 11.221], [8.281, 7.384, 10.679], [4.331, 7.076, 12.202], [1.574, 9.321, 11.733], [2.164, 1.002, 8.028], [5.342, 7.472, 11.015], [2.068, 5.464, 8.45], [0.479, 2.322, 12.339], [3.956, 0.962, 10.167], [5.815, 2.225, 12.482], [8.352, 6.4, 7.68], [6.032, 5.204, 6.564], [10.206, 9.215, 8.821], [9.359, 3.435, 23.24], [1.854, 10.296, 22.621], [1.605, 10.287, 19.238], [4.672, 7.292, 19.401], [5.118, 3.603, 15.666], [3.934, 2.492, 17.696], [3.296, 8.696, 23.069], [10.218, 8.464, 20.425], [7.696, 4.456, 21.361], [8.501, 8.662, 18.921], [9.938, 8.779, 24.884], [5.923, 3.639, 22.084], [1.884, 1.701, 24.546], [3.065, 1.659, 22.883], [0.154, 8.985, 15.358], [5.078, 5.805, 21.987], [0.996, 3.493, 20.72], [4.113, 3.478, 23.035], [8.671, 1.516, 23.035], [0.472, 10.489, 20.992], [10.387, 1.833, 21.461], [6.795, 4.852, 23.78], [6.024, 0.131, 21.902], [9.648, 4.142, 16.11], [9.75, 7.129, 22.998], [7.197, 7.842, 24.811], [5.921, 6.716, 23.859], [2.662, 2.856, 15.174], [9.864, 10.27, 22.744], [1.489, 3.651, 22.746], [1.965, 8.747, 24.699], [6.814, 2.3, 23.166], [1.677, 4.977, 16.541], [0.611, 7.022, 24.459], [1.708, 6.911, 22.761], [2.415, 1.92, 20.811], [6.14, 7.357, 20.858], [1.227, 2.084, 17.407], [1.877, 5.126, 24.769], [4.045, 1.366, 19.51], [2.085, 7.129, 19.024], [7.664, 1.201, 21.012], [8.638, 4.953, 19.655], [4.909, 1.832, 21.407], [8.704, 5.339, 23.0], [7.18, 9.08, 20.804], [7.852, 1.45, 19.013], [4.224, 5.116, 17.331], [1.042, 7.005, 20.778], [3.008, 5.272, 23.06], [0.496, 3.484, 24.44], [9.802, 5.635, 18.038], [8.367, 8.639, 23.406], [9.88, 1.519, 24.727], [3.338, 8.851, 19.234], [10.25, 5.311, 21.018], [5.044, 4.236, 19.579], [7.364, 10.432, 23.403], [3.488, 5.479, 19.199], [9.9, 5.31, 24.78], [1.818, 8.156, 14.636], [5.381, 8.487, 22.622], [7.452, 6.981, 22.434], [2.598, 8.443, 21.131], [3.926, 6.862, 24.121], [4.292, 0.12, 23.307], [3.744, 10.411, 17.934], [7.714, 6.776, 19.704], [3.114, 1.21, 16.323], [4.531, 10.04, 20.368], [2.492, 5.261, 21.044], [0.672, 10.369, 24.333], [5.866, 1.865, 19.074], [8.016, 7.447, 17.281], [9.64, 0.233, 19.41], [7.509, 3.609, 18.75], [6.858, 10.217, 15.52], [0.362, 0.364, 17.827], [5.745, 3.53, 17.775], [7.399, 10.12, 18.333], [6.835, 2.052, 16.903], [2.922, 9.317, 12.62], [6.71, 4.208, 14.694], [9.839, 7.18, 15.334], [5.49, 4.546, 13.232], [1.853, 4.205, 18.952], [6.952, 4.838, 16.623], [10.012, 3.299, 19.229], [9.249, 1.42, 17.261], [9.49, 0.089, 14.97], [3.37, 5.938, 14.446], [7.76, 2.623, 14.522], [7.825, 5.664, 14.512], [10.075, 9.142, 17.361], [1.521, 10.33, 16.296], [8.713, 6.043, 16.303], [3.298, 4.536, 15.682], [8.064, 1.154, 15.717], [0.383, 3.92, 17.484], [3.436, 7.791, 13.751]]}, "structure_after_r2SCAN": {"cell_angstrom": [10.5, 10.5, 30.0], "elements": "O O Si Si Si O O O Si O O Si O O Si O Si O Si Si O O O O O Si O Si O O O O Si O Si Si O O Si O O O O Si O O O O O O Si O O Si O O O O O O Si O Si O Si Si O O O Si Si O O O O O O O Hf O O Hf O Hf O Hf Hf O Hf O Hf Hf O O Hf O O O Hf O O O O O O Hf O O Hf O O Hf O O Hf O Hf O Hf O Hf Hf Hf O Hf O Hf O O O Hf O O O O O O O O O Hf O O Hf O O O O O Ta Nb O O O Nb O O O O O O O O O O O O Ta Ta Ta Ta Ta", "tags": "1110001110011001101110100001111000000010001001111010111100111110101110002211112111212211122112112221222112211121111121111221221112121211221111121111111111111111111111111111", "positions_angstrom": [[5.077, 9.037, 10.55], [9.745, 0.864, 10.401], [0.631, 6.362, 10.978], [5.177, 0.056, 6.855], [10.236, 8.836, 7.24], [8.065, 0.122, 8.554], [3.206, 3.395, 12.259], [1.727, 10.228, 10.348], [6.779, 1.101, 12.257], [1.141, 4.42, 7.634], [4.697, 5.555, 5.674], [1.676, 3.318, 11.606], [8.398, 1.295, 12.515], [2.021, 5.082, 5.269], [1.091, 3.98, 6.068], [1.215, 7.786, 11.599], [5.44, 10.399, 14.706], [6.965, 6.523, 6.817], [9.115, 10.081, 9.643], [4.786, 5.016, 9.445], [1.102, 6.338, 9.418], [5.476, 10.496, 8.418], [8.015, 6.892, 9.166], [4.266, 1.364, 6.456], [8.49, 2.088, 6.825], [3.159, 6.142, 5.8], [2.283, 10.496, 5.484], [5.245, 10.528, 9.987], [1.136, 4.89, 11.552], [1.821, 2.475, 10.206], [4.941, 6.569, 9.845], [9.384, 10.019, 6.445], [2.674, 8.983, 5.998], [4.204, 9.258, 6.575], [2.622, 1.268, 6.468], [8.585, 3.684, 6.481], [8.774, 4.814, 7.662], [2.877, 6.382, 7.387], [2.396, 1.054, 9.658], [6.706, 0.15, 6.248], [2.934, 7.616, 5.116], [1.292, 8.655, 6.829], [0.24, 10.228, 12.521], [8.154, 0.487, 6.976], [1.854, 2.555, 5.889], [8.54, 9.005, 10.714], [3.2, 4.69, 9.294], [6.15, 10.472, 13.242], [5.272, 4.112, 10.694], [9.471, 7.399, 7.048], [4.85, 3.631, 12.192], [7.084, 4.106, 5.89], [6.873, 7.216, 11.492], [9.957, 1.12, 11.999], [6.536, 0.673, 10.722], [4.776, 8.897, 14.81], [10.009, 3.853, 5.635], [5.543, 4.683, 8.038], [4.259, 0.93, 15.065], [9.524, 6.517, 11.209], [8.258, 7.396, 10.676], [4.36, 7.318, 12.373], [1.481, 9.42, 11.736], [2.164, 1.002, 8.028], [5.314, 7.537, 11.097], [2.068, 5.464, 8.45], [0.46, 2.398, 12.313], [3.941, 0.982, 10.16], [5.777, 2.343, 12.501], [8.352, 6.4, 7.68], [6.032, 5.204, 6.564], [10.206, 9.215, 8.821], [9.229, 4.079, 23.415], [1.723, 10.939, 22.796], [1.504, 10.875, 19.428], [4.539, 7.865, 19.58], [5.003, 4.072, 15.838], [3.8, 3.029, 17.813], [3.166, 9.34, 23.244], [10.083, 9.079, 20.593], [7.552, 5.104, 21.53], [8.391, 9.245, 19.078], [9.807, 9.423, 25.059], [5.788, 4.278, 22.266], [1.754, 2.344, 24.721], [2.934, 2.303, 23.058], [0.089, 9.418, 15.555], [4.948, 6.448, 22.167], [0.851, 4.118, 20.906], [3.983, 4.121, 23.21], [8.54, 2.16, 23.21], [0.348, 11.129, 21.171], [10.268, 2.467, 21.659], [6.664, 5.495, 23.955], [5.892, 0.771, 22.078], [9.466, 4.642, 16.315], [9.62, 7.773, 23.174], [7.066, 8.486, 24.986], [5.791, 7.359, 24.034], [2.555, 3.27, 15.302], [9.734, 10.914, 22.919], [1.358, 4.295, 22.921], [1.834, 9.391, 24.874], [6.68, 2.939, 23.331], [1.523, 5.413, 16.652], [0.48, 7.666, 24.634], [1.577, 7.555, 22.936], [2.283, 2.558, 20.98], [6.007, 7.993, 21.039], [1.125, 2.624, 17.601], [1.746, 5.77, 24.944], [3.925, 1.985, 19.681], [1.953, 7.742, 19.188], [7.542, 1.841, 21.17], [8.495, 5.563, 19.828], [4.786, 2.469, 21.556], [8.573, 5.983, 23.176], [7.032, 9.72, 20.938], [7.781, 2.094, 19.182], [4.066, 5.642, 17.486], [0.926, 7.631, 20.951], [2.877, 5.916, 23.235], [0.366, 4.128, 24.615], [9.649, 6.178, 18.181], [8.236, 9.282, 23.581], [9.749, 2.162, 24.903], [3.226, 9.441, 19.414], [10.112, 5.935, 21.179], [4.851, 4.764, 19.749], [7.233, 11.076, 23.579], [3.345, 6.066, 19.344], [9.77, 5.953, 24.956], [1.8, 8.604, 14.824], [5.25, 9.131, 22.797], [7.321, 7.635, 22.606], [2.47, 9.062, 21.302], [3.795, 7.506, 24.296], [4.161, 0.763, 23.482], [3.638, 10.972, 18.098], [7.577, 7.39, 19.879], [3.05, 1.646, 16.442], [4.388, 10.666, 20.553], [2.359, 5.895, 21.204], [0.541, 11.012, 24.509], [5.76, 2.401, 19.186], [7.905, 7.982, 17.44], [9.552, 0.876, 19.584], [7.347, 4.23, 18.926], [6.659, 10.652, 15.732], [0.268, 0.905, 17.993], [5.598, 4.081, 17.92], [7.371, 10.741, 18.428], [6.754, 2.638, 17.029], [2.825, 9.477, 12.621], [6.651, 4.554, 14.856], [9.72, 7.645, 15.49], [5.454, 4.659, 13.329], [1.667, 4.823, 19.122], [6.793, 5.371, 16.754], [9.832, 3.856, 19.424], [9.172, 1.946, 17.39], [9.335, 0.44, 15.162], [3.233, 6.264, 14.544], [7.671, 2.936, 14.63], [7.715, 6.03, 14.634], [10.024, 9.641, 17.573], [1.409, 10.869, 16.435], [8.554, 6.543, 16.469], [3.163, 4.942, 15.848], [7.919, 1.544, 15.928], [0.232, 4.422, 17.661], [3.367, 8.102, 13.874]]}, "run_times": ["melt and quench of 2 cells with the learned potential PET-MAD, 64 runs (172 atoms): 3,466 to 6,627 s each on 4 vCPUs (AMD EPYC, Intel Xeon).", "r²SCAN relaxation, 128 runs (172 atoms): 137 to 808 s each on 16 vCPUs (AMD EPYC, Intel Xeon).", "HSE06 single point, 4 runs (172 atoms): 474 to 618 s each on 16 vCPUs (AMD EPYC)."]}